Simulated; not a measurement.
{"formula": "Cs3Na2VF9", "space_group": "C2/m", "property": "refractive index and optical absorption", "method": {"name": "r²SCAN+U by independent particles, moved to HSE06's gap, without excitons, local fields, phonons or spin–orbit coupling", "program": "dft", "known_error": "We have no test on magnets, and in our tests on 54 other crystals with direct gaps over 1.2 eV, it missed the refractive index measured below the gap by 3% on average."}, "notes": ["The onsets share the error of HSE06's gap. In our tests on 44 magnetic insulators of 3d metals, HSE06 missed the measured gap, mostly an edge of absorption, by 0.7 eV on average, and was usually too wide.", "Coordinates of k are in the reciprocal axes of the conventional cell.", "The remaining notes are on the crystal's structure and ground state.", "In our tests on five chlorides and bromides, the gap in r²SCAN with a U was up to 1.5 eV too narrow. We have tested no fluoride, whose gap may be several eV too narrow.", "r²SCAN+U can choose the wrong magnetic order, or give one to a crystal that really has none.", "A U can give moments to a compound with one d electron that really has none, as it does the metal SrVO₃, and VO₂, whose ions really pair.", "With a U, an order of the d orbitals can distort a crystal far more than it really does."], "caution": "Some of these results are doubtful; see the notes after them.", "structure": {"cell": {"a": 10.883, "b": 6.31, "c": 7.71, "beta": 90.04}, "sites": [["Cs", "2a", 0, 0, 0], ["Cs", "4i", 0.3328, 0, 0.2953], ["Na", "4i", 0.3322, 0, 0.8436], ["V", "2c", 0, 0, 0.5], ["F", "2b", 0, 0.5, 0], ["F", "4e", 0.25, 0.25, 0], ["F", "4i", 0.1423, 0, 0.6376], ["F", "8j", 0.0688, 0.211, 0.3652]], "relaxed_in": "r²SCAN+U (U = 1 eV on V)", "starting_structure": "a calculated one from the Alexandria database"}, "values": {"refractive_index_at_long_wavelengths": 1.52, "electronic_permittivity": 2.3, "refractive_index_at_589_nm": 1.53, "refractive_index_at_589_nm_by_polarisation": {"at 16° from a": 1.52, "along b": 1.53, "at 16° from c": 1.53}, "birefringence_at_long_wavelengths": 0.01, "birefringence_at_589_nm": 0.011, "abbe_number": 57, "onset_of_direct_absorption_at_1_per_μm_eV": 4.13, "onset_above_band_gap_eV": 0.76, "onset_of_direct_absorption_at_10_per_μm_eV": 6.39, "direct_absorption_at_589_nm_per_μm": 0, "efficiency_of_an_ideal_solar_cell_0.5_μm_thick_by_direct_absorption_percent": 0.1}, "ground_state": {"method": "r²SCAN+U", "program": "dft", "energy_above_hull_meV_per_atom": 28, "magnetic_order": "ferromagnetic", "kind_of_order_is_decided_in_this_method": false}, "notes_on_the_results": {"notes": ["Every transition is moved up by 1.89 eV, which makes the least direct gap 3.37 eV, as in HSE06. That is also its band gap.", "The transition across r²SCAN+U's least direct gap, at the zone-boundary point k = (1, 0, −0.5), is forbidden or nearly so: its Kane energy 2|p|²/m is under 0.01 eV. No transition at that point up to 3.0 eV higher has a mean Kane energy of 1 eV.", "Direct absorption that is under 1 per μm, but can still matter in a thick piece, begins at the least direct gap of 3.37 eV.", "The polarisations' onsets lie close together: their spread, from where one reaches 1 per μm to where all do, is 0.03 eV.", "Up to 10 eV, the mean ε₂, smoothed by 0.1 eV, has peaks of 1.2 at 6.8 eV, 1.1 at 7.5 eV and 0.69 at 8.9 eV.", "The shift exceeds the gap that it corrects, so the strength of the absorption near the edge is uncertain. Where that absorption is strong, the index is uncertain too, even at long wavelengths. In a magnet one shift for all transitions is crude, and those within an ion's own shell, which colour many such crystals, are missing.", "The remaining notes are on the crystal's structure and ground state.", "The crystal's structure is within 0.1 Å of space group P-3m1.", "The crystal's relaxation began in space group P-3m1 with 15 atoms in the primitive cell, and didn't keep that symmetry.", "The magnetic order is undecided, since the lowest states are too close to rank with confidence."]}, "run_times": {"this_property": ["HSE06 single point with band energies (15 atoms, 36 k-points, bands at 3 k-points, spin-polarised): 63 s on 16 vCPUs (Intel Xeon).", "r²SCAN+U single point with independent-particle optics (15 atoms, 144 k-points, 36-point k-mesh for the optics, 119 bands, k·p interpolation between the k-points, spin-polarised): 54 s on 16 vCPUs (Intel Xeon).", "r²SCAN+U single point with independent-particle optics (15 atoms, 144 k-points, 1 k-point for the optics, 26 empty bands, spin-polarised): 43 s on 16 vCPUs (Intel Xeon).", "Together these used 43 vCPU-minutes."]}}